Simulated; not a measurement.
{"formula": "Sr2Pd4InSi3", "space_group": "P-4m2", "property": "optical response and colour of a metal", "method": {"name": "r²SCAN", "program": "dft", "known_error": "In our tests on 21 metals, its reflectance near 633 nm missed the measured one by 4 percentage points in the median, but by 19 to 28 in copper, TiN and AuAl₂, and in an earlier test by 38 in VN."}, "notes": ["The spectrum is that of independent particles, without local fields or spin–orbit coupling. The free electrons' damping isn't calculated, but taken as 0.1 eV. The transitions between bands are smeared by 0.1 eV, and their lifetimes, which would smooth peaks and dips, are left out.", "A reflectance is a flat surface's at normal incidence, and the colour is that of its mirror reflection in daylight. They and ε are means over polarisations. The film is free-standing and has that mean ε, and the sunlight is AM1.5G. The sphere is far smaller than the wavelength, and a value for a range is a mean over photon energy.", "The lowest plasmon is taken as the first energy at which ε₁ rises through zero with an ε₂ under 2, or under 5 if that zero is sharp. The strongest peak of energy loss can lie far higher. Over 8 eV ε₁ often grazes zero, so the plasmon can be many eV wide, and another zero could have counted. Its energy hasn't been tested against measurement."], "values": {"unscreened_plasma_energy_of_free_electrons_eV": 4.7, "least_unscreened_plasma_energy_over_polarisations_eV": 3.79, "polarisation_of_plasmon_and_onset": "across c", "lowest_plasmon_eV": 12.81, "interband_onset_eV": null, "reflectance_percent": {"450 nm": 56, "550 nm": 68, "633 nm": 68, "650 nm": 67}, "permittivity_at_633_nm": {"ε1": -11, "ε2": 15}, "interband_ε2": {"0.5 eV": 77, "0.75 eV": 49, "1 eV": 36, "1.25 eV": 23, "1.5 eV": 18, "2 eV": 13, "3 eV": 4.0, "5 eV": 5.5}, "plasmonic_quality_−ε1/ε2_at_633_nm": 0.78, "colour_CIELAB": {"L*": 86, "a*": -4, "b*": 11, "C*": 12}, "sunlight_absorbed_by_an_opaque_piece_percent": 32, "daylight_through_a_10_nm_film_percent": 38, "width_of_hyperbolic_range_eV": 0.0, "absorption_of_a_small_sphere_in_water_um2_per_um3": {"400 to 700 nm": 36, "700 to 1350 nm": 5.1}, "mean_interband_ε2_from_800_to_2500_nm": 38}, "structure": {"cell": {"a": 4.357, "c": 10.314}, "sites": [["Sr", "2g", 0, 0.5, 0.2438], ["Pd", "1a", 0, 0, 0], ["Pd", "1b", 0.5, 0.5, 0], ["Pd", "2g", 0, 0.5, 0.6486], ["In", "1c", 0.5, 0.5, 0.5], ["Si", "1d", 0, 0, 0.5], ["Si", "2g", 0, 0.5, 0.8854]], "relaxed_in": "r²SCAN", "starting_structure": "a calculated one from the Alexandria database"}, "ground_state": {"method": "r²SCAN", "program": "dft", "energy_above_hull_meV_per_atom": 47, "magnetic_order": "none"}, "notes_on_the_results": {"notes": ["The free electrons' plasma energy is 4.70 eV (5.1 across c and 3.8 along c). The plasmon is given for light polarised across c, where the crystal conducts best. That polarisation's ε₁ first rises through zero at 3.11 eV, but with an ε₂ of 5.3 that is too damped to count as a plasmon. The lowest zero that is sharp, or has little loss, is the plasmon at 12.81 eV.", "Up to 8 eV, the mean ε₂ of the transitions between bands has a local peak of 6.2 at 5.5 eV. For light polarised across c, the ε₂ of the transitions between bands is already over 1 at 0.3 eV, the lowest energy that is looked at, so no onset is given. A clear window, in which it stays under 1 just above the plasmon, is looked for only where the plasmon lies under 5 eV.", "At 633 nm, depending on the polarisation, it reflects 66% across c and 72% along c, a contrast of 6 points.", "Between 0.5 and 5 eV, a small sphere of it in water absorbs with its most prominent peak at 2.84 eV, where its cross-section for each volume is 77 μm² per μm³ and ε is −3.5 + 3.2i for the polarisation that absorbs most. The sphere's plasmon needs ε₁ near −3.5 and a small ε₂.", "From 5.61 eV to 6.81 eV, ε₁ is negative for one polarisation and positive for another, and that is the widest of several such stretches. But to count as hyperbolic it has to be larger in size than ε₂ in both, and no such range is 0.05 eV wide. Within that stretch it comes nearest at 5.68 eV, where ε is 0.36 + 5.3i across c and −0.68 + 7.3i along c."]}, "run_times": {"this_property": ["r²SCAN single point with independent-particle optics (10 atoms, 294 k-points, 147-point k-mesh for the optics, 150 bands, k·p interpolation between the k-points): 94 s on 4 vCPUs (AMD EPYC)."]}}